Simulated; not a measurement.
{"formula": "LiPrSn2", "space_group": "Cmcm", "property": "relaxed structure and formation energy", "method": {"name": "r²SCAN", "program": "our DFT code", "known_error": "On compounds of trivalent lanthanides with 4f in the core in our tests, it missed measured volumes by 1.5% and five formation enthalpies by 0.1 eV per atom on average. Its competing phases and elements may have used one too. Put on one zero, their energies agreed within 0.13 meV per atom in nine of ten, but about one magnetic run in fifty ended in another state."}, "notes": ["A learned potential took the relaxation's first steps, and DFT finished it. No distortion of lower symmetry was looked for, except any that an order of spins or orbitals brings, so the crystal may be unstable against one.", "The values with spin–orbit coupling rest on a further run, with no atom moved. All the others leave it out. The coupling's change in the states at the Fermi level is from a coarse mesh of k-points, which in our tests left it up to 0.06 per eV per atom off.", "The hull is built from a list of measured and predicted phases of these elements, in the same method. Most of those were relaxed by a learned potential and then loosely by DFT, which in a few left the potential's cell as it was.", "The states at the Fermi level are averaged over about 0.1 eV.", "A label such as Sn1 counts that element's sites, in the structure's order.", "A real form can lie above another if it is made at high pressure or temperature. DFT can also misrank two forms, as r²SCAN puts rutile above anatase, and hcp Co above bcc.", "Pr is calculated as trivalent, with its 4f electrons held in the core, so their moment and levels are left out. Its PAW file is pslibrary's, regenerated with an added f projector that was set by agreement with VASP.", "Holding 4f in the core leaves false steps in formation energy from one lanthanide to the next. The energy above the hull mostly cancels these steps. r²SCAN puts grey tin, the reference for Sn, about 0.1 eV per atom too far below white tin, the metal (against the real difference in Mehl et al., arXiv:2010.07168). So a metal's formation energy can be about 0.1 eV too high for each Sn atom, as our fit to measured intermetallics also finds, with a wide scatter. That changes its energy above the hull only where elemental Sn is a competing phase. A frozen 4f shell overstates the lanthanides' contraction. In our r²SCAN tests against measured cells, insulators' volumes were typically 2% too large with Pr or Nd and 1 to 2% too small with Dy to Tm, against 0.5% too large with Y, La or Lu.", "Its values with spin–orbit coupling are our DFT code's without it, plus the changes that VASP finds in r²SCAN, since our DFT code can't add it with our PAW files that hold 4f electrons in the core."], "values": {"formation_energy_eV_per_atom": -0.657, "energy_above_hull_meV_per_atom": 19, "band_gap_eV": 0.0, "states_at_fermi_level_per_eV_per_atom": 0.26, "unenhanced_sommerfeld_coefficient_mJ_per_K2_per_mol_of_atoms": 0.62, "density_g_per_cm3": 6.5, "volume_Å3_per_atom": 24.59, "magnetic_order_without_4f_moments": "none", "formation_energy_with_spin_orbit_eV_per_atom": -0.657, "band_gap_with_spin_orbit_eV": 0.0, "states_at_fermi_level_with_spin_orbit_per_eV_per_atom": 0.26, "dimensions_of_bonding": 3, "is_polar": false, "nearest_neighbours_Å": {"Li–Sn": 2.52, "Pr–Sn": 3.42}, "neighbours": {"Li": "5 Sn (1 at 2.52, 2 at 2.68 and 2 at 2.69 Å) and 4 Pr at 3.46 Å", "Pr": "10 Sn at 3.42 to 3.68 Å and 4 Li at 3.46 Å", "Sn1": "1 Li at 2.52 Å, 2 Sn at 2.81 Å and 6 Pr (4 at 3.42 and 2 at 3.68 Å)", "Sn2": "4 Li (2 at 2.68 and 2 at 2.69 Å), 4 Sn at 3.20 Å and 4 Pr (2 at 3.56 and 2 at 3.58 Å) [distorted cuboctahedron]"}, "lowest_mixture_of_other_formulas": [{"formula": "LiPr2Sn4", "space_group": "Pnma", "share_of_atoms": 0.669, "formation_energy_eV_per_atom": -0.696, "structure_is_by_analogy": true}, {"formula": "Li8Pr7Sn10", "space_group": "Cmmm", "share_of_atoms": 0.21, "formation_energy_eV_per_atom": -0.748, "structure_is_by_analogy": true}, {"formula": "Li13Sn5", "space_group": "P-3m1", "share_of_atoms": 0.121, "formation_energy_eV_per_atom": -0.439, "structure_is_from": "the Materials Project"}], "energy_above_that_mixture_meV_per_atom": 19}, "structure": {"cell": {"a": 4.542, "b": 19.247, "c": 4.502}, "sites": [["Li", "4c", 0, 0.1748, 0.25], ["Pr", "4c", 0, 0.3937, 0.25], ["Sn", "4c", 0, 0.0439, 0.25], ["Sn", "4c", 0, 0.7499, 0.25]], "relaxed_in": "r²SCAN", "before_relaxation": {"source": "a calculated one from the Materials Project", "space_group": "Cmcm", "cell": {"a": 4.494, "b": 19.346, "c": 4.575}, "sites": [["Li", "4c", 0, 0.1741, 0.25], ["Pr", "4c", 0, 0.3944, 0.25], ["Sn", "4c", 0, 0.0433, 0.25], ["Sn", "4c", 0, 0.7506, 0.25]]}}, "notes_on_the_results": {"notes": ["The formation energy is relative to bcc Li, double hcp Pr and grey Sn.", "Another structure of this formula, one built by analogy with a form of LiPrGe₂, in space group Pnma, lies 8 meV per atom below the crystal. That structure has a formation energy of −0.665 eV per atom and 26.0 Å³ per atom, and is listed with 16 atoms in its primitive cell. On its own mesh of k-points, that structure's gap is zero in r²SCAN.", "The relaxed crystal is itself among the listed phases, one from the Materials Project, and the Materials Project or the COD lists a sample in its space group.", "No moments survive from a start with parallel spins.", "Its electrons could fill whole bands, but these overlap the next by at least 0.97 eV."]}, "run_times": {"relaxation_and_ground_state": ["The learned potential PET-OMat, first guess at the structure, which DFT may not use (8 atoms): 7 s on 4 vCPUs (AMD EPYC).", "Our DFT code, r²SCAN single point, 4 runs (8 atoms): from 11 s (160 k-points, light settings) to 24 s (448 k-points) on 4 vCPUs (AMD EPYC), summing to 66 s.", "Our DFT code, r²SCAN relaxation, 2 runs (8 atoms, 6 steps): 10 s (216 k-points) and 14 s (448 k-points) on 16 vCPUs (AMD EPYC).", "Our DFT code, r²SCAN single point with band energies, 2 runs (8 atoms, 280 k-points): 12 s (bands at 194 k-points) and 18 s (bands at 643 k-points) on 16 vCPUs (AMD EPYC).", "Our DFT code, r²SCAN single point with band energies, 2 runs (8 atoms, 280 k-points): 14 s (bands at 17 k-points) and 15 s (bands at 24 k-points) on 4 vCPUs (AMD EPYC)."]}}